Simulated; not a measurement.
{"material": "amorphous C₆₂B₃₈ at 3.042 g/cm³", "family": "covalent amorphous films", "design": {"base": "B", "second": "C", "second_percent": 62, "third": null, "third_percent": 0, "fourth": null, "fourth_percent": 0, "packing": 100}, "nominal_atomic_percent": {"B": 38.0, "C": 62.0}, "method": "One cell of this glass, which learned potentials quenched from the melt and DFT then relaxed. One cell's values scatter about the glass's. Springs hindered gas molecules from forming while it was hot, and where there is Si they also hinder any O from bonding to C or H. The density is an input. So fast a quench leaves far more dangling bonds than a real film has, and the composition may really crystallise or unmix. VASP then calculated the cells in r²SCAN+rVV10 at one k-point, without spin. A cell counts as relaxed if no force is over 0.15 eV/Å. A learned potential proposes how the ions follow a strain or a field, and directions in which it slides are pinned. That can leave one cell's modulus a fifth too high. The moduli are Voigt's averages, an upper bound. Neighbours are counted within 0.4 Å of the sum of their covalent radii but not across four-membered rings, and their means are over the atoms other than hydrogen. The mean bond length averages each kind of bond's median, and leaves out bonds to hydrogen. The formation energy is from the elements' crystals and molecules, whose runs had their own cutoff and k-meshes, with no correction. The electrons' responses are plain r²SCAN's. The spectrum is of independent electrons on a finer mesh, with the empty bands raised by HSE06's shift. The index is at 633 nm, from ε∞ in a finite field, with that spectrum's dispersion. A defect's absorption can pull a cell's index below √ε∞.", "check_against_measurements": {"summary": "Against measurements on deposited films, at their measured densities, this method's mean error, and its root-mean-square error in a change, were: Young's modulus 15% high and 31% (9 cases, and 4 with no value); index 31% high and 76% (10 cases, and 7 with no value); dielectric constant κ 4% low and 23% (13 cases, and 1 with no value). Over amorphous materials of all sorts, they were 1% high and 2% for 50 bond lengths, and 1% high and 13% for 53 coordination numbers. The index did no better than predicting no change. No formation energy or thermal conductivity was compared.", "properties": {"Young's modulus": {"bar": "missed, with an error in a change of 31%, against a bar of 22% and 143% for predicting no change", "least_change_taken_as_resolved": "37%"}, "dielectric constant κ": {"bar": "missed, with an error in a change of 23%, against a bar of 15% and 40% for predicting no change", "least_change_taken_as_resolved": "27%"}, "mean bond length": {"bar": "missed, with an error in a change of 2.7% among films, against a bar of 2% and 22% for predicting no change", "least_change_taken_as_resolved": "4%"}, "mean coordination number": {"bar": "missed, with an error in a change of 13% (15% among films), against a bar of 10% and 69% for predicting no change", "least_change_taken_as_resolved": "17%"}}, "failed": {"refractive index": "an error in a change of 76%, against a bar of 3.5% and 18% for predicting no change"}}, "atoms_in_the_cell": {"B": 38, "C": 62}, "density_g_per_cm3": 3.042, "mean_coordination": 4.34, "mean_bond_length_angstrom": 1.589, "formation_energy_ev_per_atom": 0.519, "pressure_gpa": 27.56, "hse06_gap_between_levels_at_gamma_ev": 0.5, "failures": ["It gave no elastic constants. The learned potential, which proposes the ions' moves, kept sliding into other minima.", "It gave no response to a field. Its ε∞ was very uneven or far too large, as a level in the gap can make it, and is left out."], "structure_from_the_learned_potential": {"cubic_cell_side_angstrom": 8.576, "positions_angstrom": {"B": [[0.415, 4.359, 5.402], [8.402, 0.615, 4.604], [5.742, 2.955, 2.417], [2.332, 3.479, 7.076], [2.425, 5.949, 6.279], [1.887, 4.427, 3.733], [3.102, 3.476, 2.625], [0.946, 4.307, 0.978], [3.461, 0.802, 6.349], [0.634, 6.717, 4.342], [1.281, 7.472, 2.038], [6.251, 3.999, 7.547], [5.304, 1.649, 8.096], [0.475, 3.297, 6.687], [6.004, 7.86, 8.062], [6.637, 5.099, 4.771], [6.756, 6.483, 1.087], [4.334, 3.994, 5.743], [8.549, 4.879, 7.29], [2.25, 4.8, 1.926], [7.314, 8.242, 2.674], [3.418, 3.876, 8.445], [7.284, 6.598, 5.582], [4.584, 6.007, 7.144], [3.218, 2.18, 1.262], [6.219, 5.458, 6.566], [7.246, 0.976, 0.695], [5.071, 4.955, 8.553], [8.152, 3.987, 2.249], [7.54, 0.998, 6.856], [8.107, 3.19, 0.67], [6.806, 6.868, 3.872], [4.733, 1.734, 5.1], [1.805, 1.738, 4.527], [0.771, 1.338, 8.195], [5.282, 1.212, 2.141], [2.746, 5.805, 4.555], [5.668, 3.458, 0.511]], "C": [[5.646, 5.853, 3.857], [6.487, 7.887, 5.151], [3.454, 8.112, 7.541], [0.795, 4.984, 2.536], [1.543, 2.174, 7.175], [1.968, 1.288, 6.084], [2.425, 3.467, 1.102], [5.014, 5.325, 2.621], [3.949, 6.417, 2.292], [4.805, 2.226, 0.976], [3.601, 5.46, 8.456], [6.886, 3.025, 5.55], [6.517, 0.801, 7.982], [5.664, 7.727, 1.067], [7.719, 2.523, 6.665], [1.324, 5.514, 5.041], [8.576, 1.695, 0.938], [0.034, 7.556, 8.03], [7.369, 6.919, 8.215], [4.81, 7.527, 7.081], [1.293, 6.836, 8.23], [7.694, 3.94, 4.644], [0.484, 6.414, 2.793], [2.815, 0.749, 1.577], [4.029, 3.116, 4.466], [4.406, 1.94, 6.913], [4.14, 0.24, 5.038], [2.579, 2.994, 4.04], [4.001, 0.318, 2.501], [0.26, 0.144, 7.277], [3.776, 3.16, 7.058], [6.738, 3.925, 1.609], [0.968, 8.17, 4.769], [3.49, 6.855, 3.7], [1.09, 5.323, 8.247], [7.97, 3.087, 3.498], [6.353, 0.227, 1.708], [2.01, 0.29, 3.849], [1.574, 0.369, 2.388], [4.332, 7.713, 1.574], [1.346, 8.457, 6.248], [5.876, 5.159, 1.355], [7.866, 1.001, 3.166], [6.322, 1.821, 4.841], [3.892, 5.516, 5.718], [3.199, 8.156, 0.551], [0.39, 2.01, 3.669], [5.893, 4.011, 6.035], [2.328, 4.951, 7.578], [4.566, 3.786, 3.054], [7.686, 6.843, 2.429], [7.783, 3.538, 7.769], [2.195, 7.368, 6.978], [3.413, 8.38, 3.82], [2.16, 7.117, 0.844], [4.596, 6.451, 4.732], [7.621, 6.09, 6.975], [0.475, 1.335, 2.289], [6.774, 2.065, 3.379], [5.03, 7.729, 5.522], [2.994, 5.943, 1.229], [7.081, 0.623, 5.375]]}}, "structure_relaxed_by_dft": {"cubic_cell_side_angstrom": 8.576, "positions_angstrom": {"B": [[0.526, 4.259, 5.323], [8.335, 0.536, 4.533], [5.745, 2.965, 2.396], [2.346, 3.434, 7.115], [2.416, 5.927, 6.288], [1.852, 4.43, 3.798], [3.116, 3.515, 2.656], [0.934, 4.321, 0.982], [3.502, 0.828, 6.457], [0.782, 6.732, 4.282], [1.294, 7.475, 1.997], [6.332, 3.565, 7.506], [5.421, 1.776, 8.149], [0.52, 3.176, 6.601], [5.727, 8.083, 8.078], [6.758, 5.182, 4.706], [6.824, 6.504, 1.177], [4.35, 3.983, 5.722], [8.436, 4.974, 7.375], [2.229, 4.817, 1.937], [7.348, 8.251, 2.682], [3.39, 3.91, 8.452], [7.249, 6.638, 5.655], [4.449, 6.021, 7.215], [3.189, 2.153, 1.24], [6.072, 5.274, 6.998], [7.244, 0.957, 0.695], [5.08, 4.932, 8.505], [8.17, 4.008, 2.241], [7.524, 1.012, 6.823], [8.163, 3.221, 0.664], [6.8, 6.838, 3.909], [4.776, 1.732, 4.782], [1.799, 1.73, 4.496], [0.732, 1.37, 8.188], [5.277, 1.179, 2.129], [2.75, 5.784, 4.545], [5.708, 3.348, 0.513]], "C": [[5.636, 5.817, 3.874], [6.491, 7.895, 5.129], [3.394, 8.136, 7.524], [0.789, 4.992, 2.542], [1.577, 2.154, 7.219], [1.992, 1.27, 6.056], [2.439, 3.484, 1.097], [5.026, 5.338, 2.591], [3.954, 6.405, 2.293], [4.775, 2.211, 1.03], [3.568, 5.454, 8.505], [6.875, 3.09, 5.503], [6.557, 0.766, 7.952], [5.665, 7.728, 0.976], [7.706, 2.533, 6.624], [1.32, 5.54, 5.066], [8.534, 1.715, 0.92], [0.085, 7.628, 8.082], [7.496, 6.873, 8.394], [4.776, 7.519, 7.036], [1.316, 6.863, 8.217], [7.737, 3.983, 4.625], [0.523, 6.442, 2.784], [2.802, 0.734, 1.557], [4.081, 3.126, 4.404], [4.359, 1.921, 7.097], [4.197, 0.306, 4.974], [2.608, 2.973, 4.013], [4.001, 0.297, 2.491], [0.245, 0.144, 7.232], [3.804, 3.182, 7.023], [6.742, 3.935, 1.569], [0.927, 8.158, 4.782], [3.489, 6.843, 3.704], [1.05, 5.354, 8.25], [7.986, 3.099, 3.474], [6.386, 0.213, 1.704], [1.997, 0.299, 3.82], [1.556, 0.362, 2.359], [4.331, 7.683, 1.561], [1.332, 8.458, 6.228], [5.898, 5.185, 1.33], [7.875, 1.017, 3.151], [6.322, 1.86, 4.797], [3.885, 5.513, 5.736], [3.204, 8.145, 0.547], [0.424, 2.034, 3.63], [5.888, 4.074, 6.021], [2.282, 4.937, 7.585], [4.59, 3.818, 3.035], [7.662, 6.812, 2.568], [7.88, 3.573, 7.745], [2.168, 7.364, 6.967], [3.392, 8.359, 3.807], [2.171, 7.116, 0.842], [4.586, 6.448, 4.731], [7.375, 6.141, 7.105], [0.469, 1.352, 2.269], [6.805, 2.084, 3.35], [5.025, 7.721, 5.519], [2.978, 5.936, 1.247], [7.074, 0.651, 5.353]]}}, "run_times": ["melt and quenches on learned NEPs in LAMMPS, and an anneal on PET-MAD-S 1.6, 6 runs (100 atoms): 3,734 to 6,099 s each on 4 vCPUs (AMD EPYC, Intel Xeon).", "r²SCAN+rVV10 relaxation in VASP, 6 runs (100 atoms): 345 to 987 s each on 16 vCPUs (AMD EPYC, Intel Xeon).", "r²SCAN response to a field in VASP, 3 runs (100 atoms): 723 to 939 s each on 16 vCPUs (AMD EPYC, Intel Xeon).", "r²SCAN+rVV10 force constants in VASP (100 atoms): 527 s on 16 vCPUs (AMD EPYC).", "r²SCAN+rVV10 elastic constants in VASP, with no result, 2 runs: 282 to 390 s each on 16 vCPUs (AMD EPYC, Intel Xeon).", "HSE06 levels in VASP, 4 runs (100 atoms): 35 to 70 s each on 16 vCPUs (AMD EPYC, Intel Xeon).", "r²SCAN optical spectrum in VASP, 4 runs (100 atoms): 199 to 235 s each on 16 vCPUs (AMD EPYC).", "r²SCAN response to a field in VASP, with no result: 45 s on 16 vCPUs (AMD EPYC).", "r²SCAN+rVV10 elastic constants in VASP, 4 runs (100 atoms): 524 to 1,132 s each on 16 vCPUs (AMD EPYC, Intel Xeon).", "r²SCAN+rVV10 force constants in VASP, with no result, 2 runs: 260 to 300 s each on 16 vCPUs (AMD EPYC)."]}